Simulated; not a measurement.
{"formula": "LiMn2GeO6", "space_group": "P1", "property": "relaxed structure and formation energy", "method": {"name": "r²SCAN+U (U = 1.7 eV on Mn)", "program": "dft", "known_error": "On oxides and halides with a U in our tests, it missed measured formation enthalpies by 0.03 eV per atom and volumes by 1% on average. Its competing phases and elements may have used any of our builds. Put on one zero, their energies agreed within 0.13 meV per atom in nine of ten, but about one magnetic run in fifty ended in another state."}, "notes": ["A learned potential took the relaxation's first steps, and DFT finished it. No distortion of lower symmetry was looked for, except any that an order of spins or orbitals brings, so the crystal may be unstable against one.", "The hull is built from a list of measured and predicted phases of these elements, in the same method. Most of those were relaxed by a learned potential and then loosely by DFT, which in a few left the potential's cell as it was.", "The energies of the metals with a U, and of O₂, F₂ and Cl₂, each have a shift that is fitted to measured formation enthalpies.", "A label such as Mn1 counts that element's sites, in the structure's order.", "The formation energy is relative to bcc Li, Mn's fitted energy, diamond Ge and O₂'s fitted energy.", "Our list of phases has no other structure of this formula, so none was compared.", "Its gap is called direct or indirect in the zone of the magnetic cell, which is twice as large as the crystal's primitive cell and folds its bands.", "In our tests on oxides, the gap in r²SCAN with a U missed measured ones by 0.5 eV on average, and was about as often too wide as too narrow.", "r²SCAN+U can choose the wrong magnetic order, or give one to a crystal that really has none."], "caution": "Some of these results are doubtful; see the notes after them.", "values": {"formation_energy_eV_per_atom": -1.986, "energy_above_hull_meV_per_atom": 43, "band_gap_eV": 0.77, "gap_is_direct": false, "least_direct_gap_eV": 0.97, "density_g_per_cm3": 4.98, "volume_Å3_per_atom": 9.52, "magnetic_order": "antiferromagnetic", "kind_of_order_is_decided_in_this_method": false, "net_moment_μB_per_formula_unit": 0.0, "dimensions_of_bonding": 3, "is_polar": true, "nearest_neighbours_Å": {"Ge–O": 1.83, "Mn–O": 1.84, "Li–O": 1.94}, "neighbours": {"Li": "6 O at 1.94 to 2.50 Å [LiO₆ octahedron, uneven bonds, angles 69 to 108°]", "Mn1": "6 O at 1.84 to 1.95 Å [MnO₆ octahedron, angles 81 to 98°]", "Mn2": "6 O at 1.91 to 2.30 Å [MnO₆ octahedron, uneven bonds, angles 74 to 99°]", "Ge": "6 O at 1.83 to 1.96 Å [GeO₆ octahedron, angles 79 to 102°]", "O1, O4 and O6": "1 Ge at 1.83 to 1.96 Å, 2 Mn at 1.89 to 2.12 Å and 1 Li at 1.96 to 2.17 Å", "O2": "2 Mn at 1.84 and 2.30 Å, 1 Ge at 1.89 Å and 1 Li at 1.94 Å", "O3 and O5": "1 Ge at 1.87 Å, 2 Mn at 1.91 to 1.95 Å and 1 Li at 2.25 to 2.50 Å"}, "shortest_distances_of_other_pairs_Å": {"Mn–Ge": 2.73, "Li–Mn": 2.81, "Li–Ge": 3.4, "Mn–Mn": 3.5}, "lowest_mixture_of_other_formulas": [{"formula": "Li5Mn7O16", "space_group": "Pnnm", "share_of_atoms": 0.509, "formation_energy_eV_per_atom": -2.078, "structure_is_from": "the Materials Project"}, {"formula": "GeO2", "space_group": "P4_2/mnm", "share_of_atoms": 0.245, "formation_energy_eV_per_atom": -1.917, "structure_is_from": "the Materials Project"}, {"formula": "Mn7GeO12", "space_group": "I4_1/acd", "share_of_atoms": 0.182, "formation_energy_eV_per_atom": -2.026, "structure_is_from": "the Materials Project"}, {"formula": "LiMnGeO4", "space_group": "Imma", "share_of_atoms": 0.064, "formation_energy_eV_per_atom": -2.086, "structure_is_by_analogy": true}], "energy_above_that_mixture_meV_per_atom": 43}, "structure": {"cell": {"a": 4.851, "b": 4.913, "c": 5.235, "alpha": 64.25, "beta": 89.47, "gamma": 61.11}, "sites": [["Li", "1a", 0, 0, 0], ["Mn", "1a", 0.219, 0.561, 0.6329], ["Mn", "1a", 0.7332, 0.5352, 0.1596], ["Ge", "1a", 0.5272, 0.9435, 0.5638], ["O", "1a", 0.1624, 0.0188, 0.3727], ["O", "1a", 0.3168, 0.0987, 0.8218], ["O", "1a", 0.4607, 0.4002, 0.3761], ["O", "1a", 0.59, 0.481, 0.8437], ["O", "1a", 0.8184, 0.742, 0.3696], ["O", "1a", 0.9279, 0.7344, 0.8452]], "relaxed_in": "r²SCAN+U (U = 1.7 eV on Mn)", "before_relaxation": {"source": "a calculated one from the Alexandria database", "space_group": "P1", "cell": {"a": 4.943, "b": 5.004, "c": 5.332, "alpha": 64.1, "beta": 89.64, "gamma": 60.95}, "sites": [["Li", "1a", 0, 0, 0], ["Mn", "1a", 0.2165, 0.5632, 0.6321], ["Mn", "1a", 0.7269, 0.5418, 0.1561], ["Ge", "1a", 0.5234, 0.9479, 0.5611], ["O", "1a", 0.1561, 0.0278, 0.372], ["O", "1a", 0.3251, 0.0905, 0.8286], ["O", "1a", 0.453, 0.4057, 0.3721], ["O", "1a", 0.5912, 0.4827, 0.8411], ["O", "1a", 0.8145, 0.7462, 0.3681], ["O", "1a", 0.9242, 0.7379, 0.8432]]}}, "notes_on_the_results": {"notes": ["The lowest orders lie so close that the rougher and the final runs rank them differently, so the kind of order isn't decided.", "Through its 6 O, Li shares a face with 1 Mn, edges with 3 Mn, and corners with 3 Mn and 6 Ge. Through its 6 O, Mn1 shares a face with 1 Li, edges with 3 Ge, and corners with 3 Li and 6 Mn (Mn–O–Mn 129 to 142°). Through its 6 O, Mn2 shares a face with 1 Ge, edges with 3 Li, and corners with 6 Mn (Mn–O–Mn 129 to 142°) and 3 Ge. Through its 6 O, Ge shares a face with 1 Mn, edges with 3 Mn, and corners with 6 Li and 3 Mn.", "Occupations of the d shells' natural orbitals, out of 1 for each spin, with U = 1.7 eV on Mn: Mn1, majority 0.99 × 3, 0.50, 0.49 and minority 0.34, 0.30, 0.14, 0.13, 0.10; Mn2, majority 0.99 × 3, 0.97, 0.47 and minority 0.23, 0.15, 0.08, 0.06 × 2.", "The electrons with a U may settle in several states, and this is the lowest that a search found in this cell."]}, "run_times": {"relaxation_and_ground_state": ["The learned potential PET-OMat, first guess at the structure, which DFT may not use (10 atoms): 9 s on 4 vCPUs (AMD EPYC).", "r²SCAN+U single point, 8 runs (spin-polarised): from 16 s (20 atoms, 24 k-points, light settings) to 36 s (10 atoms, 120 k-points) on 4 vCPUs (Intel Xeon), summing to 3.7 min.", "r²SCAN+U single point, 32 runs (spin-polarised): from 11 s (10 atoms, 210 k-points, light settings) to 81 s (10 atoms, 480 k-points) on 16 vCPUs, summing to 13 min.", "r²SCAN+U search for the lowest filling of the orbitals, 2 runs (spin-polarised, light settings): 28 s (10 atoms, 3×3×3 k-mesh) and 28 s (20 atoms, 18 k-points) on 4 vCPUs (Intel Xeon).", "r²SCAN+U relaxation, 2 runs (spin-polarised): 30 s (10 atoms, 210 k-points, 8 steps) and 54 s (20 atoms, 96 k-points, 9 steps) on 16 vCPUs (Intel Xeon).", "r²SCAN+U single point with band energies, 3 runs (20 atoms, 224 k-points, spin-polarised): from 20 s (bands at 29 k-points) to 70 s (bands at 335 k-points) on 16 vCPUs (AMD EPYC), summing to 2.0 min.", "Together these used 4.7 vCPU-hours."]}}